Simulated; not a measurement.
{"formula": "Mg8RhGe2", "space_group": "C2/m", "property": "orbital make-up of the electronic states", "method": {"name": "r²SCAN, with Löwdin's projections of the states", "program": "our DFT code", "known_error": "In our tests on 61 crystals, our DFT code and VASP agreed within 0.05 eV on a centre and 1 point on a share nine times in ten, but another choice of orbitals often changes a share by 10 to 60% of itself, and typically moves a centre by 0.1 eV, or by 0.3 for an early metal's d and 0.7 for a metal's p."}, "notes": ["Our DFT code projects the states on free atoms' orbitals, made orthogonal by Löwdin's method, and our own script averages over energy, so counts and shares are approximate.", "A shell's centre is the mean energy of the middle 80% of its filled states, over all its element's atoms, and its marks are the means around their 10% and 90% points. Its count includes its share of the bonds, so a formally empty shell has one too.", "Energies are from the Fermi level, and states are counted down to −12 eV, or −17 for Ge 4s and Ge 4p. A shell may have gaps between its marks, so its centre is a mean and needn't be a level. Weight in a distant band can pull a mark far out, and the centre too.", "Densities of states are of both spins, and are converged to about 5%, except beside narrow peaks and in dips. Those at the Fermi level are averaged over about 0.1 eV, so beside a steep edge they take in its tail."], "caution": "Some of these results are doubtful; see the notes after them.", "structure": {"cell": {"a": 15.727, "b": 4.438, "c": 6.651, "beta": 113.22}, "sites": [["Mg", "4i", 0.0935, 0, 0.4358], ["Mg", "4i", 0.1609, 0, 0.9399], ["Mg", "4i", 0.3159, 0, 0.726], ["Mg", "4i", 0.4741, 0, 0.1969], ["Rh", "2a", 0, 0, 0], ["Ge", "4i", 0.32, 0, 0.3157]], "relaxed_in": "r²SCAN", "starting_structure": "a calculated one from the Alexandria database"}, "values": {"filled_shells": {"Rh 4d": {"electrons_per_atom": 9.0, "centre_eV": -2.24, "lower_mark_eV": -3.2, "upper_mark_eV": -1.5}, "Ge 4s": {"electrons_per_atom": 1.8, "centre_eV": -8.68, "lower_mark_eV": -9.8, "upper_mark_eV": -3.8}, "Ge 4p": {"electrons_per_atom": 4.5, "centre_eV": -2.79, "lower_mark_eV": -5.1, "upper_mark_eV": -0.8}}, "states_at_the_fermi_level_per_eV_per_atom": 0.21, "mean_states_per_eV_per_atom_in_ranges_from_the_fermi_level": {"−1.5 to 0 eV": 0.33, "−0.3 to 0 eV": 0.27, "0 to 0.3 eV": 0.19, "0 to 1.5 eV": 0.31}, "shares_at_the_fermi_level_percent": {"Ge 4p": 30, "Rh 4d": 10, "Ge 4s": 2, "the rest": 59}, "states_at_the_fermi_level_per_eV_per_atom_of_its_element": {"Rh 4d": 0.23, "Ge 4s": 0.018, "Ge 4p": 0.35}}, "ground_state": {"method": "r²SCAN", "program": "our DFT code", "energy_above_hull_meV_per_atom": 84, "magnetic_order": "none"}, "notes_on_the_results": {"notes": ["Within 1.5 eV of the Fermi level the density of states, per eV and atom and averaged over about 0.1 eV, is highest (0.56) at the lower end of that range. Within 1.5 eV of the Fermi level it is lowest (0.18) at +0.15 eV.", "The rest of the states lies in shells that aren't named, such as most elements' outer s, or in no orbital, as between the atoms. At the Fermi level it is so large that the named shells are a poor description. Most metals' empty p shells aren't projected on, so their neighbours' counts and shares take in part of that weight."]}, "run_times": {"this_property": ["Our DFT code, r²SCAN single point with density of states (11 atoms, 486 k-points, 2,816-point k-mesh for the density of states): 96 s on 16 vCPUs (Intel Xeon)."]}}